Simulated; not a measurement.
{"formula": "BaPd(SeO3)2", "space_group": "C2/c", "property": "elastic stiffness", "method": {"name": "r²SCAN, from the stresses under strains of about 1% with the atoms relaxed, at 0 K", "program": "dft", "known_error": "In our tests of r²SCAN on semiconductors and insulators without moments, the bulk modulus was typically 6% from the measured one (167 crystals), and the shear modulus 4%, mostly too high (57)."}, "notes": ["The constants are the independent ones, in Voigt's notation, with x along a and y in the plane of a and b.", "The first three moduli are a polycrystal's, as Hill's means of Reuss's and Voigt's bounds, and they give the sound speeds and the Debye temperature. The hydrostatic bulk modulus is a single crystal's, in the limit of zero pressure. The minimum conductivity is Cahill's estimate of what vibrations alone would carry in the same solid fully disordered, at high temperature, and isn't the crystal's.", "An elastically stable crystal can still have unstable vibrations.", "The remaining notes are on the crystal's structure and ground state.", "In our tests on compounds of Rh, Ir, Pd, Pt or Au with oxygen or a halogen, the gap in r²SCAN was typically 30 to 50% narrower than HSE06's, which may itself be too wide."], "caution": "Some of these results are doubtful; see the notes after them.", "structure": {"cell": {"a": 8.332, "b": 5.212, "c": 15.933, "beta": 91.34}, "sites": [["Ba", "4e", 0, 0.034, 0.25], ["Pd", "4a", 0, 0, 0], ["Se", "8f", 0.1371, 0.4904, 0.0913], ["O", "8f", 0.0424, 0.217, 0.6023], ["O", "8f", 0.032, 0.2948, 0.4191], ["O", "8f", 0.1874, 0.4412, 0.1925]], "relaxed_in": "r²SCAN", "starting_structure": "a calculated one from the Materials Project"}, "values": {"bulk_modulus_GPa": 42.0, "shear_modulus_GPa": 13.6, "young_modulus_GPa": 36.9, "poisson_ratio": 0.35, "elastically_stable": true, "elastic_constants_GPa": {"C11": 39.1, "C12": 30.9, "C13": 39.8, "C22": 81.1, "C23": 45.7, "C33": 84.7, "C44": 34.5, "C55": 16.3, "C66": 6.9, "C15": 5.9, "C25": 9.1, "C35": 13.1, "C46": 9.0}, "density_g_per_cm3": 4.78, "hydrostatic_bulk_modulus_GPa": 35.5, "bulk_modulus_bounds_GPa": [35.5, 48.6], "shear_modulus_bounds_GPa": [9.8, 17.4], "universal_anisotropy_index": 4.3, "bulk_over_shear_modulus": 3.08, "young_moduli_along_x_y_z_GPa": [18.8, 51.8, 38.2], "linear_compressibilities_along_x_y_z_per_TPa": [23.7, 4.59, -0.11], "longitudinal_sound_speed_km_per_s": 3.55, "transverse_sound_speed_km_per_s": 1.69, "mean_sound_speed_km_per_s": 1.9, "debye_temperature_K": 219, "minimum_lattice_thermal_conductivity_W_per_m_K": 0.58}, "ground_state": {"method": "r²SCAN", "program": "dft", "energy_above_hull_meV_per_atom": 0, "magnetic_order": "none"}, "notes_on_the_results": {"notes": ["The crystal is so anisotropic that its polycrystal's moduli are only a rough guide."]}, "run_times": {"this_property": ["r²SCAN relaxation in a fixed cell for the elastic constants, 9 runs (20 atoms, 60 k-points): from 10 s (2 steps) to 63 s (7 steps) on 16 vCPUs (AMD EPYC), summing to 4.2 min."]}}